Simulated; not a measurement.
{"material": "amorphous Al₀.₆Hf₀.₄O₁.₂₄N₀.₃₁ on GaN", "family": "amorphous insulators on GaN and silicon carbide", "design": {"channel": "GaN", "host": "Al", "guest": "Hf", "share": 0.4, "nitrogen": 0.2}, "what": "one cell of amorphous Al₀.₆Hf₀.₄O₁.₂₄N₀.₃₁", "formula": "Al27Hf18N13O57", "method": "Quenched from the melt with the learned potential PET-MAD, which also gave the vibrations, and relaxed with its cell in r²SCAN (our DFT code). The gap with vibrations is from one snapshot, so its difference from the gap at rest is noisy. A gap is at Γ. It passes over one filled level for every 20 anions, and up to as many empty ones that are spread over fewer than ten atoms. The optical permittivity is from r²SCAN in VASP.", "check_against_measurements": {"summary": "Barriers for holes were compared with 18 photoemission values from three groups, mostly of simple oxides on GaN. A change of insulator within one group's values was 0.63 eV off, against 1.03 eV for predicting no change, but among the metal oxides alone it was hardly better than predicting no change. Barriers for electrons failed the same check (1.6 eV off, no better than no change), and oxynitrides, the interface's own dipole and the other properties are unchecked.", "properties": {"barrier for holes": {"bar": "missed, with an error in a change of 0.63 eV, where 0.5 was allowed and predicting no change gives 1.03", "least_change_taken_as_resolved": "0.65 eV"}}, "failed": {"barrier for electrons": "an error in a change of 1.63 eV, against a bar of 0.50 and 1.60 for predicting no change"}}, "known_limit": "Against 12 measured cases on GaN and SiC, ten of this method's conduction edges were within about 0.8 eV, as often high as low. MgO's was about 3 eV too low, and that of an oxide of Al and Ti 1.5 eV too high. So a change in the barrier for electrons between insulators was no better than predicting none.", "caveats": ["By our own rule, a cell is partly crystallised if its cations' strongest Bragg peak is over half a perfect crystal's. Glassy ones have 0.15 to 0.4 of it, and some lie between.", "The hybrid's gaps of these glasses can miss those of real films by about 2 eV either way. Silica's is 9.9 eV against a measured 8.9 (Afanas'ev and Stesmans, 2000), and MgO's barriers on GaN are 2.3 eV for holes and 0.1 for electrons, against a measured 1.2 and 2.8 (Supardan and colleagues, 2019)."], "quench_ps": 14.4, "partly_crystallised": false, "density_g_cm3": 5.797, "optical_permittivity_zz": 3.602, "gap_ev": {"r2scan": 4.062, "hse06": 4.897, "dielectric_dependent_pbe0": 5.867, "dielectric_dependent_pbe0_with_vibrations": 5.639}, "cations": {"Al": {"anions_around": 4.148, "median_bond_angstrom": 1.811}, "Hf": {"anions_around": 6.333, "median_bond_angstrom": 2.137}}, "largest_force_left_ev_angstrom": 0.035, "structure_from_learned_potential": {"lattice_angstrom": [[11.297, 0.0, 0.0], [0.0, 11.297, 0.0], [0.0, 0.0, 11.297]], "sites_fractional": [["O", 0.6369, 0.8985, 0.2721], ["O", 0.171, 0.6329, 0.9153], ["O", 0.1573, 0.424, 0.6176], ["O", 0.487, 0.7034, 0.1358], ["Al", 0.0159, 0.0054, 0.4524], ["O", 0.3142, 0.2485, 0.0655], ["O", 0.5004, 0.2091, 0.6644], ["Al", 0.9528, 0.8699, 0.2036], ["Hf", 0.7145, 0.3756, 0.8491], ["Al", 0.505, 0.8148, 0.2524], ["N", 0.9982, 0.7867, 0.5635], ["Al", 0.5702, 0.1529, 0.7926], ["Al", 0.2942, 0.9904, 0.3708], ["O", 0.805, 0.518, 0.7819], ["Al", 0.442, 0.7648, 0.4812], ["O", 0.5803, 0.9994, 0.7641], ["Al", 0.0891, 0.7256, 0.8173], ["Hf", 0.8274, 0.4709, 0.3934], ["Al", 0.104, 0.5133, 0.9881], ["Al", 0.7421, 0.952, 0.3805], ["O", 0.5432, 0.2995, 0.8689], ["N", 0.6788, 0.9554, 0.0026], ["O", 0.1326, 0.4016, 0.3929], ["O", 0.2936, 0.5416, 0.3102], ["Al", 0.6487, 0.3751, 0.1528], ["Hf", 0.8912, 0.1507, 0.7685], ["O", 0.5774, 0.534, 0.8301], ["N", 0.9037, 0.9138, 0.3589], ["O", 0.8544, 0.8, 0.0999], ["N", 0.7331, 0.7856, 0.7524], ["O", 0.4377, 0.4253, 0.0226], ["Al", 0.3016, 0.6463, 0.8287], ["O", 0.7488, 0.3507, 0.2625], ["Hf", 0.2707, 0.4925, 0.4862], ["Hf", 0.8738, 0.6284, 0.1435], ["O", 0.8818, 0.3178, 0.8687], ["Hf", 0.1812, 0.7782, 0.5541], ["Al", 0.3942, 0.7928, 0.0269], ["N", 0.1129, 0.3955, 0.8749], ["O", 0.9465, 0.4877, 0.2609], ["O", 0.7318, 0.0913, 0.2932], ["N", 0.4767, 0.1001, 0.9649], ["O", 0.016, 0.614, 0.7268], ["O", 0.3888, 0.8639, 0.3599], ["Al", 0.9789, 0.6168, 0.5687], ["Hf", 0.336, 0.1547, 0.624], ["O", 0.8597, 0.6412, 0.4575], ["O", 0.6348, 0.3912, 0.6635], ["N", 0.0293, 0.9814, 0.1299], ["N", 0.2313, 0.7623, 0.7331], ["O", 0.1638, 0.1915, 0.5857], ["Hf", 0.3408, 0.044, 0.0905], ["Al", 0.2191, 0.4032, 0.757], ["Hf", 0.7982, 0.8519, 0.9314], ["O", 0.7011, 0.6791, 0.9653], ["Hf", 0.3448, 0.42, 0.181], ["O", 0.4625, 0.0932, 0.2368], ["O", 0.8545, 0.2896, 0.4424], ["O", 0.3699, 0.1043, 0.4534], ["O", 0.5894, 0.2396, 0.1141], ["Al", 0.118, 0.074, 0.6914], ["Al", 0.4682, 0.2589, 0.0056], ["O", 0.2354, 0.0596, 0.2432], ["Al", 0.5442, 0.9637, 0.9132], ["O", 0.2039, 0.0573, 0.9748], ["O", 0.0621, 0.1408, 0.8262], ["O", 0.257, 0.8612, 0.0577], ["O", 0.4041, 0.6569, 0.9422], ["O", 0.6891, 0.4427, 0.0193], ["N", 0.4672, 0.8323, 0.6223], ["O", 0.5343, 0.701, 0.3714], ["O", 0.9543, 0.2807, 0.6616], ["O", 0.9393, 0.4646, 0.5519], ["Al", 0.599, 0.5734, 0.319], ["Al", 0.5784, 0.3688, 0.5195], ["Al", 0.4539, 0.193, 0.3534], ["Hf", 0.6143, 0.044, 0.1491], ["N", 0.7226, 0.9314, 0.5411], ["O", 0.1675, 0.9318, 0.4508], ["Al", 0.7389, 0.2294, 0.3571], ["Hf", 0.1074, 0.556, 0.2833], ["O", 0.3736, 0.3162, 0.3128], ["Al", 0.3573, 0.8791, 0.7368], ["O", 0.3239, 0.6649, 0.5122], ["Al", 0.1172, 0.9241, 0.0088], ["O", 0.5354, 0.4812, 0.2063], ["O", 0.7374, 0.5912, 0.2522], ["O", 0.6463, 0.4829, 0.4379], ["Al", 0.0822, 0.1069, 0.216], ["Hf", 0.5491, 0.5761, 0.0177], ["O", 0.3177, 0.2861, 0.7628], ["Al", 0.7032, 0.6375, 0.8094], ["O", 0.9594, 0.5583, 0.0119], ["N", 0.27, 0.0125, 0.701], ["Hf", 0.9647, 0.4334, 0.7535], ["O", 0.0282, 0.8388, 0.9035], ["O", 0.7195, 0.1969, 0.7896], ["O", 0.0402, 0.1397, 0.3702], ["O", 0.4663, 0.9122, 0.1192], ["Hf", 0.862, 0.8905, 0.6463], ["O", 0.1772, 0.4854, 0.1253], ["O", 0.0702, 0.2284, 0.1174], ["O", 0.5908, 0.2442, 0.4225], ["Al", 0.9403, 0.7624, 0.403], ["Hf", 0.1486, 0.2279, 0.9693], ["Al", 0.6154, 0.8837, 0.6584], ["O", 0.4253, 0.4093, 0.5505], ["O", 0.3302, 0.5152, 0.7541], ["O", 0.8542, 0.9794, 0.8095], ["Hf", 0.0353, 0.2908, 0.4987], ["O", 0.4261, 0.8665, 0.8836], ["N", 0.9763, 0.039, 0.6128], ["N", 0.0075, 0.7137, 0.2546], ["O", 0.1163, 0.6186, 0.4703], ["Hf", 0.4695, 0.3985, 0.736]]}, "structure_after_r2scan": {"lattice_angstrom": [[11.542, 0.216, -0.195], [0.216, 11.444, -0.232], [-0.195, -0.232, 10.932]], "sites_fractional": [["O", 0.6355, 0.9038, 0.2814], ["O", 0.1713, 0.6354, 0.9185], ["O", 0.1807, 0.4018, 0.5968], ["O", 0.4975, 0.709, 0.1395], ["Al", 0.0153, 0.0017, 0.4518], ["O", 0.3091, 0.2593, 0.0733], ["O", 0.4908, 0.2175, 0.6406], ["Al", 0.9573, 0.8616, 0.202], ["Hf", 0.7157, 0.3735, 0.8426], ["Al", 0.509, 0.8215, 0.2619], ["N", 0.0034, 0.7802, 0.5674], ["Al", 0.5934, 0.1619, 0.743], ["Al", 0.2885, 0.9905, 0.3807], ["O", 0.7974, 0.5176, 0.7823], ["Al", 0.4382, 0.7608, 0.4831], ["O", 0.5778, 0.013, 0.7569], ["Al", 0.0935, 0.7264, 0.8118], ["Hf", 0.831, 0.4699, 0.3859], ["Al", 0.1018, 0.5179, 0.9774], ["Al", 0.7456, 0.9548, 0.3855], ["O", 0.5559, 0.2785, 0.8611], ["N", 0.6706, 0.9676, 0.0041], ["O", 0.125, 0.3961, 0.3749], ["O", 0.281, 0.5439, 0.2955], ["Al", 0.6408, 0.3713, 0.1528], ["Hf", 0.9024, 0.1539, 0.7607], ["O", 0.5749, 0.5354, 0.8314], ["N", 0.9026, 0.911, 0.3616], ["O", 0.8555, 0.8007, 0.0924], ["N", 0.7328, 0.7884, 0.7683], ["O", 0.4378, 0.4193, 0.0111], ["Al", 0.2984, 0.6402, 0.8329], ["O", 0.7452, 0.3489, 0.2622], ["Hf", 0.2782, 0.4818, 0.4684], ["Hf", 0.8562, 0.6264, 0.1247], ["O", 0.8806, 0.3182, 0.8685], ["Hf", 0.1824, 0.7698, 0.5474], ["Al", 0.4048, 0.7992, 0.0273], ["N", 0.1098, 0.3944, 0.8654], ["O", 0.9346, 0.4874, 0.2442], ["O", 0.7286, 0.0931, 0.304], ["N", 0.4584, 0.0967, 0.9844], ["O", 0.017, 0.6095, 0.7302], ["O", 0.3876, 0.8673, 0.3659], ["Al", 0.988, 0.6127, 0.5668], ["Hf", 0.3301, 0.1468, 0.6387], ["O", 0.8649, 0.6381, 0.4563], ["O", 0.6318, 0.3883, 0.6679], ["N", 0.0289, 0.9726, 0.1327], ["N", 0.2355, 0.755, 0.7314], ["O", 0.1624, 0.1776, 0.5916], ["Hf", 0.3374, 0.0447, 0.1012], ["Al", 0.2189, 0.3942, 0.7519], ["Hf", 0.7974, 0.8739, 0.9338], ["O", 0.7041, 0.6601, 0.9851], ["Hf", 0.3422, 0.4165, 0.1751], ["O", 0.4553, 0.1077, 0.2471], ["O", 0.8599, 0.2935, 0.4408], ["O", 0.3637, 0.1086, 0.4602], ["O", 0.5812, 0.2392, 0.1185], ["Al", 0.1223, 0.0641, 0.6962], ["Al", 0.4671, 0.254, 0.9976], ["O", 0.2293, 0.0624, 0.2528], ["Al", 0.5382, 0.9812, 0.9075], ["O", 0.1952, 0.0643, 0.9891], ["O", 0.0675, 0.1435, 0.8292], ["O", 0.2651, 0.867, 0.0499], ["O", 0.4046, 0.6592, 0.9446], ["O", 0.6834, 0.4326, 0.0196], ["N", 0.4747, 0.8258, 0.6288], ["O", 0.5393, 0.7071, 0.377], ["O", 0.9659, 0.2823, 0.6598], ["O", 0.9505, 0.4633, 0.5511], ["Al", 0.602, 0.5796, 0.3187], ["Al", 0.5813, 0.3892, 0.517], ["Al", 0.4463, 0.2044, 0.3719], ["Hf", 0.6022, 0.0489, 0.1583], ["N", 0.7275, 0.9273, 0.5497], ["O", 0.1649, 0.9272, 0.4519], ["Al", 0.738, 0.2346, 0.3617], ["Hf", 0.0956, 0.5457, 0.273], ["O", 0.3659, 0.3359, 0.3373], ["Al", 0.3608, 0.8677, 0.7394], ["O", 0.3249, 0.6624, 0.501], ["Al", 0.1218, 0.9271, 0.008], ["O", 0.5306, 0.4816, 0.2087], ["O", 0.7314, 0.5909, 0.2447], ["O", 0.6552, 0.4938, 0.4416], ["Al", 0.0779, 0.1028, 0.2168], ["Hf", 0.5481, 0.5727, 0.0221], ["O", 0.3245, 0.2828, 0.7751], ["Al", 0.702, 0.6387, 0.8211], ["O", 0.9576, 0.5594, 0.997], ["N", 0.2729, 0.0019, 0.7072], ["Hf", 0.9575, 0.436, 0.7564], ["O", 0.0374, 0.8483, 0.8908], ["O", 0.734, 0.2025, 0.7478], ["O", 0.0355, 0.1344, 0.3747], ["O", 0.4651, 0.916, 0.1324], ["Hf", 0.8697, 0.8898, 0.6532], ["O", 0.1718, 0.4719, 0.1131], ["O", 0.0613, 0.2259, 0.1238], ["O", 0.5901, 0.2593, 0.4213], ["Al", 0.9355, 0.7582, 0.4022], ["Hf", 0.1455, 0.235, 0.98], ["Al", 0.6194, 0.8799, 0.6612], ["O", 0.4361, 0.4334, 0.5552], ["O", 0.3231, 0.5055, 0.7611], ["O", 0.8537, 0.9918, 0.8158], ["Hf", 0.0443, 0.2914, 0.4944], ["O", 0.4417, 0.8659, 0.8844], ["N", 0.9784, 0.0313, 0.6178], ["N", 0.9989, 0.7065, 0.2519], ["O", 0.1208, 0.6075, 0.4706], ["Hf", 0.467, 0.3972, 0.7408]]}, "run_times": ["r²SCAN and HSE06 on the channel's crystal in our DFT code (4 atoms): 11 s on 16 vCPUs (Intel Xeon).", "melt, quench and vibrations of the glass with PET-MAD, 6 runs (115 atoms): 997 to 3,422 s each on 4 vCPUs (AMD EPYC, Intel Xeon).", "r²SCAN relaxation of the glass in our DFT code, 6 runs (115 atoms): 173 to 514 s each on 16 vCPUs (AMD EPYC, Intel Xeon).", "levels of the glass in our DFT code, once with HSE06 and twice with dielectric-dependent PBE0, 6 runs (115 atoms): 279 to 672 s each on 16 vCPUs (AMD EPYC, Intel Xeon).", "melt and quench of the insulator on the channel with PET-MAD, 10 runs (296 atoms): 812 to 3,243 s each on 16 vCPUs (AMD EPYC, Intel Xeon).", "r²SCAN relaxation of the stack in our DFT code, 10 runs (386 atoms): 370 to 688 s each on 16 vCPUs (AMD EPYC, Intel Xeon)."]}